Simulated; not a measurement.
{"property": "migration barrier of a dopant or an impurity", "host": "SiC", "host_structure": "4H", "guest": "Fe", "defect": "interstitial Fe", "charge": 0, "unpaired_electrons": 2, "choice_of_charge": "A rough first look in r²SCAN tried the charges +3, +2, +1 and 0. This one was taken as the lowest of those over part of the gap. It needn't be the stable one at a given Fermi level.", "definition": "The highest point of the lowest path that was found on which the guest can travel without end in at least one direction, counted from the defect's lowest form (a form is a relaxed local minimum), at a fixed charge and spin. As for diffusion in equilibrium, the path needn't pass through that form, though a guest that starts there has to get out of it first. The guest may take a host atom's site while that atom stays beside it (within 3.3 Å for the lowest form, unless the path has a lower one, and about 4.7 Å on the way, or 0.3 Å more in the larger cell). It leaves out the energy to form the defect, and any trapping at others.", "method": "Plane-wave PAW DFT in our DFT code, on the host's r²SCAN lattice, with the supercell fixed and all atoms free. Forms were relaxed from many starts and joined by climbing-image elastic bands, in r²SCAN at 420 eV, in 96 sites with one mean-value k-point. The search then went on from its low forms and hops in 400 sites with one mean-value k-point. In all it took 168 relaxations and 96 bands in r²SCAN. r²SCAN's barrier is from single points on the deciding structures, at 520 eV with 2×2×2 k-points. HSE06's adds to each of those the change from r²SCAN to HSE06 in the 96-site cell, where both relaxed the forms and the bands. HSE06 had no search of its own. The number of unpaired electrons was held, and a path on which it changes could be lower. There is no zero-point, thermal, spin–orbit or added dispersion term.", "known_errors": "Against measured barriers of interstitials, r²SCAN missed 13 in covalent semiconductors, mostly silicon, by 0.11 eV on average (at worst 0.75 too low); 5 of H, Li and He in TiO₂, SnO₂ and In₂O₃ by 0.42 eV on average (at worst 1.15 too low); and 10 loosely measured ones, most in nitrides, by 0.43 eV on average (at worst 1.15 too low). HSE06 did about as well. None was of a halogen or in HfO₂, ZrO₂ or Al₂O₃, and a measured barrier can include trapping or be along a harder direction. The search can miss a lower form or path. A second one, with other random starts and twice the effort, moved 3 of 97 barriers by over 0.1 eV. VASP, on the same structures, came within 0.02 eV of 18 r²SCAN barriers of closed-shell defects in hosts with a gap, on average, and 0.11 at worst.", "migration_barrier_eV": {"r2SCAN": 2.11, "HSE06": 1.99}, "r2SCAN_barrier_is_for_travel": "within the (0 0 1) plane", "directions": {"about": "These are r²SCAN's as relaxed, and those by extent count from form A. Directions and planes are in the conventional cell, and stand for their equivalents, which together may span more dimensions than one path does. All but the lowest had a lighter search, and so are upper bounds.", "r2SCAN_barriers_by_extent_of_travel_eV": {"within the (0 0 1) plane": 2.11, "in all three dimensions": 2.85}}, "path": {"about": "Structures and energies here are r²SCAN's as relaxed, before the final single points, and energies count from form A. A letter stands for all of a form's copies by symmetry, and a hop may be taken either way. Up to five of the lowest forms are listed, with those on the path. Other atoms than those named may lie well off their sites.", "forms": {"A": {"r2SCAN_energy_eV": 0.0, "is": "Fe between the sites. Nearest to the guest are 4 C at 1.86 to 2.04 Å and 6 Si at 2.23 to 2.32 Å."}, "B": {"r2SCAN_energy_eV": 0.04, "is": "Fe between the sites. Nearest to the guest are 4 C at 1.85 to 2.05 Å and 4 Si at 2.21 to 2.30 Å."}, "C": {"r2SCAN_energy_eV": 0.28, "is": "Fe between the sites. Nearest to the guest are 3 C at 2.03 Å, 6 Si at 2.23 to 2.29 Å and at least 3 C at 2.53 Å."}, "D": {"r2SCAN_energy_eV": 0.86, "is": "Fe between the sites. Nearest to the guest are 4 Si at 2.05 to 2.06 Å and 6 C at 2.22 Å."}, "E": {"r2SCAN_energy_eV": 1.24, "is": "Fe between the sites. Nearest to the guest are 1 C at 1.75 Å, 4 Si at 2.02 to 2.09 Å and 3 C at 2.13 Å."}}, "hops": [{"hop": 1, "between": ["C", "E"], "largest_moves": "Fe by 1.8 Å", "r2SCAN_energies_along_it_eV": [0.28, 0.77, 2.11, 1.85, 1.55, 1.24], "is_the_highest": true, "its_moments_or_occupations_change_on_the_way": true}], "a_sequence_of_hops_that_repeats": [1, 1], "at_the_highest_saddle": "Nearest to the guest are 3 C at 1.87 to 2.00 Å and 3 Si at 1.99 to 2.14 Å.", "r2SCAN_top_of_the_lowest_path_found_that_passes_through_A_as_relaxed_eV": 2.7}, "r2SCAN_as_relaxed_by_sites_in_the_supercell_eV": {"96": 2.16, "400": 2.11, "96, for the larger cell's form and saddle": 2.16}, "structures": {"about": "The cells are the host's r²SCAN ones. The atoms are those within 4.5 Å of the guest, in Å from it, as r²SCAN relaxed them. The saddle needn't lie beside the lowest form.", "space_group": "P6_3mc (186)", "conventional_cell_ang": [[3.078, 0.0, 0.0], [-1.539, 2.665, 0.0], [0.0, 0.0, 10.077]], "supercell_ang": [[15.388, 0.0, 0.0], [-7.694, 13.326, 0.0], [0.0, 0.0, 20.153]], "lowest_form": ["Fe 0.00 0.00 0.00", "C 0.00 -0.01 -1.86", "C -1.63 -0.94 0.80", "C 1.62 -0.94 0.80", "C 0.00 1.88 0.80", "Si 0.00 1.91 -1.15", "Si 1.65 -0.96 -1.15", "Si -1.65 -0.96 -1.15", "Si 1.58 0.91 1.42", "Si -1.58 0.91 1.42", "Si 0.00 -1.83 1.42", "C 1.56 2.69 -1.77", "C 3.11 0.00 -1.77", "C -1.56 2.69 -1.77", "C -3.11 0.00 -1.77", "C 1.55 -2.70 -1.77", "C -1.55 -2.70 -1.77", "C 3.09 1.78 0.75", "C -3.09 1.78 0.75", "C 0.00 -3.57 0.75", "Si 0.00 0.00 -3.70", "Si 3.08 1.78 -1.13", "Si -3.08 1.78 -1.13", "Si 0.00 -3.56 -1.13", "C 1.54 0.89 3.30", "C -1.54 0.89 3.30", "C 0.00 -1.78 3.30", "Si -3.11 -1.79 1.41", "Si 0.00 3.59 1.41", "Si 3.11 -1.79 1.41", "Si 0.00 1.79 3.91", "Si 1.55 -0.89 3.91", "Si -1.55 -0.89 3.91"], "highest_saddle": ["Fe 0.00 0.00 0.00", "C -1.74 0.23 0.64", "C 0.05 -0.78 -1.81", "Si 0.38 -1.01 1.67", "C 1.82 0.10 0.82", "Si -1.68 0.19 -1.29", "Si 1.77 0.16 -1.19", "Si -1.49 1.89 1.37", "C 0.14 -2.65 0.80", "Si 0.10 -2.55 -1.13", "C 0.11 2.72 0.74", "Si 1.68 1.87 1.41", "Si 0.10 2.74 -1.16", "C -1.49 1.95 -1.85", "C 1.69 1.92 -1.81", "Si -3.03 -0.79 1.38", "C 0.15 -0.83 3.43", "Si 3.26 -0.82 1.41", "C -3.08 -0.82 -1.84", "Si 0.10 -0.77 -3.67", "C 3.22 -0.80 -1.79", "C -2.98 -2.57 0.76", "Si -1.44 -3.47 1.40", "C -1.43 1.85 3.26", "Si 0.11 0.99 3.92", "Si -2.99 -2.57 -1.14", "C -1.44 -3.45 -1.76", "C 1.65 1.86 3.29", "Si 1.69 -3.51 1.40", "C -3.00 2.81 0.75", "C 3.21 -2.59 0.77", "C 1.64 -3.44 -1.76", "Si 3.19 -2.57 -1.13", "Si -3.00 2.80 -1.15", "C 3.20 2.77 0.76", "Si 3.20 2.79 -1.14", "C 0.10 1.01 -4.29", "Si -1.45 1.91 -3.71", "Si 1.65 1.89 -3.68", "C -2.97 -0.80 3.28"]}, "warnings_in_any_run_including_those_set_aside": {"cutoff_below_recommended": "The cutoff of 420 eV is below the recommended 500 eV.", "changed_orbitals": "An atom's p, d or f electrons moved to other orbitals or atoms between two SCF runs.", "changed_spin": "The magnetic moment of an atom or the cell changed by 0.4 Bohr magnetons between two SCF runs.", "neb_electronic_states": "The barrier may be based on energies from two different electronic states.", "neb_end_point": "The last end point is at least 0.959 eV higher than another geometry on the same side of the energy maximum, so the barrier from this end point is underestimated.", "lost_moment": "An atom or the cell lost its initial magnetic moment."}, "run_times": ["a first look at one charge, with several r²SCAN relaxations side by side, in our DFT code (97 atoms): 223 s on 16 vCPUs (AMD EPYC).", "a stretch of the search, which is many r²SCAN relaxations and elastic bands, in our DFT code, 3 runs (97 atoms): 1,473 to 6,733 s each on 16 vCPUs (AMD EPYC).", "a stretch of the search, which is many r²SCAN relaxations and elastic bands, in our DFT code, 3 runs (97 to 401 atoms): 3,834 to 8,643 s each on 32 vCPUs (AMD EPYC).", "r²SCAN single point, in our DFT code, 4 runs (97 atoms): 10 to 21 s each on 16 vCPUs (AMD EPYC).", "r²SCAN single point, at the higher cutoff and on the finer mesh, in our DFT code, 4 runs (401 atoms): 684 to 998 s each on 16 vCPUs (AMD EPYC).", "relaxations in r²SCAN and then in HSE06, in our DFT code, 2 runs (97 atoms): 155 to 189 s each on 16 vCPUs (AMD EPYC).", "elastic bands in r²SCAN and then in HSE06, with their ends' relaxations, in our DFT code, 2 runs (97 atoms): 1,259 to 1,563 s each on 16 vCPUs (AMD EPYC).", "HSE06 single point, in our DFT code (97 atoms): 123 s on 16 vCPUs (AMD EPYC)."]}